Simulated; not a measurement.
{"formula": "Tl2Bi2SnO6", "space_group": "P-3", "property": "band gap", "method": {"name": "HSE06, without phonons or spin–orbit coupling, but for the values that name the coupling", "program": "dft", "known_error": "In our tests on 150 semiconductors to which it gave 1 to 4 eV, HSE06 missed the measured gap by 0.3 eV on average, and was up to about 1 eV too narrow in ionic ones."}, "notes": ["HSE06's band edges were sought on its k-mesh, at points where the ground state's bands lie at or near their edges, and where its own levels pointed to a narrower gap. So a place that symmetry doesn't fix is usually taken from those bands, and is only rough.", "The change that spin–orbit coupling makes to the gap is from HSE06 made self-consistent with it.", "In our tests on 16 gaps under 4 eV, HSE06 with the coupling was 0.2 eV narrower than measured on average, and it can be 1 eV narrower in an ionic crystal.", "Coordinates of k are in the reciprocal axes of the conventional cell."], "structure": {"cell": {"a": 5.812, "c": 7.132}, "sites": [["Tl", "2d", "1/3", "2/3", 0.3993], ["Bi", "2d", "1/3", "2/3", 0.924], ["Sn", "1a", 0, 0, 0], ["O", "6g", 0.0973, 0.3507, 0.1422]], "relaxed_in": "r²SCAN+rVV10", "starting_structure": "a calculated one, made by putting other elements into a structure from the Materials Project or the Crystallography Open Database and relaxing it with the learned potential PET-OMat"}, "values": {"band_gap_eV": 2.27, "gap_type": "indirect", "valence_top_at": "Γ", "conduction_bottom_at": "near k = (0.33, 0.33, 0.02)", "least_direct_gap_eV": 3.15, "least_direct_gap_at": "near k = (0.31, 0.32, 0.05)", "band_gap_with_spin_orbit_eV": 2.15, "least_direct_gap_with_spin_orbit_eV": 3.05}, "ground_state": {"method": "r²SCAN+rVV10", "program": "dft", "energy_above_hull_meV_per_atom": 73, "band_gap_eV": 1.75, "band_gap_with_spin_orbit_eV": 1.64, "magnetic_order": "none"}, "run_times": {"this_property": ["HSE06 single point with band energies, 2 runs (11 atoms, bands at 2 k-points): 8 s (18 k-points) and 25 s (4×4×4 k-mesh) on 16 vCPUs (AMD EPYC).", "HSE06+SOC single point with band energies (11 atoms, 18 k-points, bands at 2 k-points): 76 s on 16 vCPUs (AMD EPYC).", "Together these used 29 vCPU-minutes."]}}